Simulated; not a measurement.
{"formula": "NaPaOSe2", "space_group": "Cmcm", "property": "spin–orbit splittings at the band edges", "method": {"name": "r²SCAN with spin–orbit coupling", "program": "dft", "known_error": "In our tests on 11 semiconductors with no atom heavier than tellurium, r²SCAN's split-off energies were typically 5% under the measured ones (in Carrier and Wei, arXiv:cond-mat/0403409), while its gaps are usually too narrow, and its spin splittings have had only one test against measurement (Sakano et al., arXiv:1205.3005)."}, "notes": ["The bands, and so the gap, were made self-consistent with spin–orbit coupling, with no atom moved.", "The crystal has an inversion, which with time reversal keeps every level twofold, so no band's spins are split.", "Coordinates of k are in the reciprocal axes of the conventional cell.", "The remaining notes are on the crystal's structure and ground state.", "Few compounds of Pa have been made, so a missing competing phase is likelier than usual.", "The gap in r²SCAN is typically 20 to 30% too narrow, by our tests.", "With spin–orbit coupling a gap in r²SCAN is usually too narrow, so it needn't be nearer the real one than the gap without."], "structure": {"cell": {"a": 3.734, "b": 14.159, "c": 8.639}, "sites": [["Na", "4a", 0, 0, 0], ["Pa", "4c", 0, 0.2661, 0.25], ["O", "4c", 0, 0.8388, 0.25], ["Se", "8f", 0, 0.3519, 0.5596]], "relaxed_in": "r²SCAN", "starting_structure": "a calculated one from the Alexandria database"}, "values": {"r²SCAN_gap_without_the_coupling_eV": 1.17, "r²SCAN_gap_with_the_coupling_eV": 1.01, "valence_top_at": "zone-boundary point k = (0, 1, 0)", "conduction_bottom_at": "zone-boundary point k = (0, 1, 0)", "valence_spin_splitting_meV": 0, "valence_spin_splitting_coefficient_α_eV_Å": 0, "conduction_spin_splitting_meV": 0, "conduction_spin_splitting_coefficient_α_eV_Å": 0}, "ground_state": {"method": "r²SCAN", "program": "dft", "energy_above_hull_meV_per_atom": 45, "magnetic_order": "none"}, "notes_on_the_results": {"notes": ["Without the coupling, neither edge is a threefold level that lies clear of the other bands, so no split-off energy is given."]}, "run_times": {"this_property": ["r²SCAN+SOC single point with band energies (10 atoms, 40 k-points, with a search for the band edges over many further k-points): 20 s on 16 vCPUs (Intel Xeon)."]}}